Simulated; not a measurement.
{"formula": "La2IrCu", "space_group": "P2_1/m", "property": "Mössbauer parameters", "of": {"nucleus": "193Ir"}, "method": {"name": "r²SCAN", "program": "dft", "known_error": "These runs use's own PAW data, which differ from the ground state's."}, "notes": ["Spin–orbit coupling is left out, which can move the gradients at and beside Ir. In our tests it moved some heavy elements' by next to nothing, and Bi's in Bi₂Se₃ by over half."], "structure": {"cell": {"a": 5.915, "b": 4.419, "c": 7.993, "beta": 110.52}, "sites": [["La", "2e", 0.2224, 0.25, 0.4394], ["La", "2e", 0.2332, 0.25, 0.9256], ["Ir", "2e", 0.6587, 0.25, 0.286], ["Cu", "2e", 0.6485, 0.25, 0.7869]], "relaxed_in": "r²SCAN", "starting_structure": "a calculated one from the Open Quantum Materials Database"}, "values": {"sites": {"Ir": {"isomer_shift_mm_per_s": 2.45, "quadrupole_splitting_mm_per_s": 2.17, "Vzz_1e21_V_per_m2": 14.1, "asymmetry": 0.12, "Vzz_axis": "at 88° to its shortest bond (to Cu)"}}}, "ground_state": {"method": "r²SCAN", "program": "dft", "energy_above_hull_meV_per_atom": 1, "magnetic_order": "none"}, "notes_on_the_results": {"notes": ["The parameters are for atoms at rest. Velocities are for the γ ray of 73 keV. The splitting has the sign of eQVzz, for the ground level's tabulated quadrupole moment Q of +751 mb (Stone, IAEA, INDC(NDS)-0833, 2021).", "By Löwdin's projections in the DFT code, Ir's d orbitals hold 8.14 electrons, and dxy + dx²−y² − (dxz + dyz)/2 − dz² is −0.01, with z along the axis of Vzz. These counts move charge from anions to cations, so they compare only between sites with like neighbours, and to about 0.03 electron. A positive imbalance makes Vzz more positive, but uneven p orbitals, which aren't counted, often outweigh it.", "The isomer shift is against Ir metal, from the density at the nucleus by a straight line that is fitted to the measured shifts of 7 sites. So few sites make the known error itself unsure, and five of them are complex ions, which we calculated in salts of our own choice."]}, "run_times": {"this_property": ["r²SCAN single point with electric field gradients (8 atoms, 2,100 k-points): 53 s on 16 vCPUs (Intel Xeon).", "r²SCAN single point with electric field gradients on a coarser k-mesh as a check (8 atoms, 972 k-points): 2.1 min on 4 vCPUs (Intel Xeon).", "r²SCAN single point (8 atoms, 490 k-points): 24 s on 16 vCPUs (AMD EPYC).", "Together these used 29 vCPU-minutes."]}}